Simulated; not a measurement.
{"formula": "Ba3Fe2AlO9", "space_group": "P-3m1", "property": "orbital make-up of the electronic states", "method": {"name": "r²SCAN+U (U = 2.5 eV on Fe), with Löwdin's projections of the states", "program": "our DFT code", "known_error": "In our tests on eleven compounds of Cr to Ni, VASP's U, which acts on other orbitals than our DFT code's, gave the d states 1 to 9 points more of the valence edge, in one made the lowest empty state another band's, and moved the d states' centre up by up to 0.4 eV and the anion's p down by up to 0.6 in the five where those were compared, while another choice of orbitals often changes a share by 10 to 60% of itself."}, "notes": ["Our DFT code projects the states on free atoms' orbitals, made orthogonal by Löwdin's method, and our own script averages over energy, so counts and shares are approximate.", "A shell's centre is the mean energy of the middle 80% of its filled states, over all its element's atoms, and its marks are the means around their 10% and 90% points. Its count includes its share of the bonds, so a formally empty shell has one too.", "What a shell has below the lowest energy that is counted, as in the 2s bands of N, O and F, is left out, so its count can be short.", "Energies are from the Fermi level, and states are counted down to −12 eV, or −17 for Ba 5p. A shell may have gaps between its marks, so its centre is a mean and needn't be a level. Weight in a distant band can pull a mark far out, and the centre too.", "The U lowers the filled states of the shell that it acts on and raises the empty ones, so these figures depend on its size.", "Densities of states are of both spins, and are converged to about 5%, except beside narrow peaks and in dips. Those at the Fermi level are averaged over about 0.1 eV, so beside a steep edge they take in its tail.", "The rest of the states lies in shells that aren't named, such as most elements' outer s, or in no orbital, as between the atoms. Most metals' empty p shells aren't projected on, so their neighbours' counts and shares take in part of that weight.", "The empty d shell of Ba is projected on for the shares, and not for the counts.", "The d shell of Ba is wide enough to take in part of the neighbours' states, so its weight at the Fermi level can be too high.", "These states are calculated without spin–orbit coupling, which would split Ba 5p.", "The remaining notes are on the crystal's structure and ground state.", "r²SCAN+U can choose the wrong magnetic order, or give one to a crystal that really has none."], "caution": "The crystal's structure or ground state is in some doubt; see the notes after the results.", "values": {"filled_shells": {"Ba 5p": {"electrons_per_atom": 5.9, "centre_eV": -9.71, "lower_mark_eV": -10.1, "upper_mark_eV": -7.3}, "Fe 3d": {"electrons_per_atom": 5.7, "centre_eV": -5.51, "lower_mark_eV": -6.7, "upper_mark_eV": -1.8}, "Al 3p": {"electrons_per_atom": 0.6, "centre_eV": -3.84, "lower_mark_eV": -7.7, "upper_mark_eV": -1.3}, "O 2p": {"electrons_per_atom": 5.1, "centre_eV": -1.98, "lower_mark_eV": -5.0, "upper_mark_eV": -0.4}}, "states_at_the_fermi_level_per_eV_per_atom": 0.4, "mean_states_per_eV_per_atom_in_ranges_from_the_fermi_level": {"−1.5 to 0 eV": 0.99, "−0.3 to 0 eV": 0.63, "0 to 0.3 eV": 0.29, "0 to 1.5 eV": 0.13}, "shares_at_the_fermi_level_percent": {"O 2p": 91, "Fe 3d": 4, "Ba 5d": 1, "the rest": 3}, "states_at_the_fermi_level_per_eV_per_atom_of_its_element": {"Ba 5d": 0.03, "Fe 3d": 0.13, "Al 3p": 0.02, "O 2p": 0.61}}, "structure": {"cell": {"a": 5.586, "c": 6.836}, "sites": [["Ba", "1a", 0, 0, 0], ["Ba", "2d", "1/3", "2/3", 0.3325], ["Fe", "2d", "1/3", "2/3", 0.8269], ["Al", "1b", 0, 0, 0.5], ["O", "3e", 0.5, 0, 0], ["O", "6i", 0.1653, 0.8347, 0.6648]], "relaxed_in": "r²SCAN+U (U = 2.5 eV on Fe)", "starting_structure": "a calculated one from the Alexandria database"}, "ground_state": {"method": "r²SCAN+U", "program": "our DFT code", "energy_above_hull_meV_per_atom": 118, "magnetic_order": "ferromagnetic"}, "notes_on_the_results": {"notes": ["Within 1.5 eV of the Fermi level the density of states, per eV and atom and averaged over about 0.1 eV, is highest (1.21) at −1.40 eV. It stays above half of that from −2.18 to −0.12 eV, which reaches beyond those 1.5 eV. Within 1.5 eV of the Fermi level it is lowest (0.000) at the upper end of that range.", "The remaining notes are on the crystal's structure and ground state.", "The electrons with a U may settle in several states, and this is the lowest that a search found in this cell.", "The crystal comes out as a metal with its U, which suits insulators: a U favours moments, and an order of charges or orbitals that would open a gap can be missed."]}, "run_times": {"this_property": ["Our DFT code, r²SCAN+U single point with density of states, 2 runs (15 atoms, 320 k-points, 1,960-point k-mesh for the density of states, spin-polarised): 57 to 58 s each on 16 vCPUs (Intel Xeon).", "Of these, the runs added for the analysis of the shells (methods run: r²SCAN+U) used 15 vCPU-minutes.", "Of these, the runs added for the analysis of the Fermi level (methods run: r²SCAN+U) used 15 vCPU-minutes.", "A calculation may also rest on runs that weren't added for it."]}}